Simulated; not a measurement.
{"formula": "MgIrPdGa", "space_group": "F-43m", "property": "relaxed structure and formation energy", "method": {"name": "r²SCAN", "program": "our DFT code", "known_error": "On alloys and other crystals with few anions or none in our tests, it missed measured formation enthalpies by 0.05 eV per atom and volumes by 1.5% on average. Its competing phases and elements may have used any of our builds. Put on one zero, their energies agreed within 0.13 meV per atom in nine of ten, but about one magnetic run in fifty ended in another state."}, "notes": ["A learned potential took the relaxation's first steps, and DFT finished it. No distortion of lower symmetry was looked for, except any that an order of spins or orbitals brings, so the crystal may be unstable against one.", "The values with spin–orbit coupling rest on a further run, with no atom moved. All the others leave it out. In our tests on six compounds, our DFT code and VASP differed by 0.01 eV per atom on average in the coupling's effect on the formation energy.", "The hull is built from a list of measured and predicted phases of these elements, in the same method. Most of those were relaxed by a learned potential and then loosely by DFT, which in a few left the potential's cell as it was.", "In our tests the cohesive energies of 22 transition metals missed by 0.4 eV per atom on average, and a compound carries its elements' errors in proportion.", "The states at the Fermi level are averaged over about 0.1 eV."], "structure": {"cell": {"a": 6.131}, "sites": [["Mg", "4a", 0, 0, 0], ["Ir", "4c", 0.25, 0.25, 0.25], ["Pd", "4d", 0.75, 0.75, 0.75], ["Ga", "4b", 0.5, 0.5, 0.5]], "relaxed_in": "r²SCAN", "before_relaxation": {"source": "a calculated one from the Alexandria database", "space_group": "F-43m", "cell": {"a": 6.193}, "sites": [["Mg", "4a", 0, 0, 0], ["Ir", "4c", 0.25, 0.25, 0.25], ["Pd", "4d", 0.75, 0.75, 0.75], ["Ga", "4b", 0.5, 0.5, 0.5]]}}, "values": {"formation_energy_eV_per_atom": -0.597, "energy_above_hull_meV_per_atom": 28, "cohesive_energy_eV_per_atom": 4.54, "band_gap_eV": 0.0, "states_at_fermi_level_per_eV_per_atom": 0.36, "unenhanced_sommerfeld_coefficient_mJ_per_K2_per_mol_of_atoms": 0.84, "density_g_per_cm3": 11.32, "volume_Å3_per_atom": 14.41, "magnetic_order": "none", "formation_energy_with_spin_orbit_eV_per_atom": -0.58, "band_gap_with_spin_orbit_eV": 0.0, "states_at_fermi_level_with_spin_orbit_per_eV_per_atom": 0.37, "dimensions_of_bonding": 3, "is_polar": false, "nearest_neighbours_Å": {"Ir–Ga": 2.65, "Mg–Pd": 2.65}, "neighbours": {"Mg": "4 Pd at 2.65 Å, 4 Ir at 2.65 Å and 6 Ga at 3.07 Å", "Ir": "4 Ga at 2.65 Å, 4 Mg at 2.65 Å and 6 Pd at 3.07 Å", "Pd": "4 Mg at 2.65 Å, 4 Ga at 2.65 Å and 6 Ir at 3.07 Å", "Ga": "4 Ir at 2.65 Å, 4 Pd at 2.65 Å and 6 Mg at 3.07 Å"}, "lowest_mixture_of_other_formulas": [{"formula": "MgIr4Ga3", "space_group": "R-3m", "share_of_atoms": 0.5, "formation_energy_eV_per_atom": -0.534, "structure_is_by_analogy": true}, {"formula": "Mg3Pd4Ga", "space_group": "I4/mmm", "share_of_atoms": 0.5, "formation_energy_eV_per_atom": -0.717, "structure_is_from": "Alexandria"}], "energy_above_that_mixture_meV_per_atom": 28}, "notes_on_the_results": {"notes": ["The formation energy is relative to hcp Mg, fcc Ir, fcc Pd (ferromagnetic in r²SCAN, unlike the real metal; the moments lower that metal by about 10 meV per Pd atom) and α-Ga.", "Another structure of this formula, one from Alexandria in space group Pmmm, lies 28 meV per atom below the crystal. That structure has a formation energy of −0.625 eV per atom and 14.4 Å³ per atom, and is listed with 4 atoms in its primitive cell. On its own mesh of k-points, that structure's gap is zero in r²SCAN.", "No lower state came from starting with parallel spins."]}, "run_times": {"relaxation_and_ground_state": ["The learned potential PET-MAD, first guess at the structure, which DFT may not use (4 atoms): 12 s on 4 vCPUs (AMD EPYC).", "Our DFT code, r²SCAN single point, 4 runs (4 atoms): from 6 s (8×8×8 k-mesh, light settings) to 7 s (8×8×8 k-mesh, spin-polarised, light settings) on 4 vCPUs (AMD EPYC), summing to 27 s.", "Our DFT code, r²SCAN relaxation, 2 runs (4 atoms): 9 s (9×9×9 k-mesh, 4 steps) and 14 s (15×15×15 k-mesh, 2 steps) on 4 vCPUs (AMD EPYC).", "Our DFT code, r²SCAN single point with band energies (4 atoms, 9×9×9 k-mesh, bands at 132 k-points): 10 s on 4 vCPUs (AMD EPYC).", "Our DFT code, r²SCAN single point with density of states (4 atoms, 13×13×13 k-mesh): 12 s on 4 vCPUs (AMD EPYC).", "Our DFT code, r²SCAN+SOC single point with density of states (4 atoms, 13×13×13 k-mesh): 12 s on 16 vCPUs (AMD EPYC).", "Together these used 8.8 vCPU-minutes."]}}